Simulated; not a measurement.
{"property": "capture of carriers at a defect's level", "host": "α-Al₂O₃", "formula": "Al2O3", "space_group": "R-3c", "defect": "N on a site of O next to a vacancy of Al", "symbol": "N_O–v_Al", "level": "(+1/0)", "method": "Every value is calculated by DFT, and not measured, in our plane-wave PAW DFT code. Each is under its method's name: the screened hybrid HSE06; DD-r²SCAN, which is r²SCAN with a share of 1/ε∞ = 0.322 of unscreened exact exchange; the middle-range hybrid HISS; or plain r²SCAN, whose gap is too narrow. The cell has 190 sites, on r²SCAN's lattice, with one mean-value k-point and smooth cutoffs centred on 510 eV (HSE06 and HISS) and 540 eV (DD-r²SCAN and r²SCAN). Each charge's start came from a search of many sites, shapes and spins in r²SCAN and HSE06, on an earlier build. HSE06 relaxed those starts. To find two states that a downhill path joins, one charge's structure is then given the other charge and relaxed. Each method relaxed both states at those spins, and followed each along the line through the minima, with closed shells kept unpolarised. Lower electronic states were searched for at both minima's structures, and not at the other points. The points take a looser SCF tolerance than the default, which moved a test's energy by under 0.2 meV. Where the carrier leaves its orbital on the defect, the difference of the two curves is extended as a straight line. Levels have Kumagai and Oba's correction (Phys. Rev. B 89, 195205), and count from that method's own band edges. The ions beyond the cell are added, as a second vibration that a point charge displaces, to the relaxation energies, Huang–Rhys factors, light, barriers and cross-sections. Cross-sections follow Alkauskas, Yan and Van de Walle (Phys. Rev. B 90, 075202), on each method's anharmonic curves. All take HSE06's electron–phonon coupling with the bands within 26 meV of the edge, uncorrected for the cell's charge, and a point charge's Sommerfeld factor at HSE06's harmonic mean mass. That analysis is by our own code. There is no spin–orbit coupling, dispersion term, vibrational entropy or narrowing of the gap by vibrations.", "lab_check": {"result": "This kind missed most of the marks that were set before it was compared with measurements. Only its levels passed. The figures are HSE06's, mostly for Si, Ge and GaN, and no gate oxide or silicon nitride was checked.", "levels": "Passed in HSE06 and DD-r²SCAN, and missed in the other two. 55 of 57 were found, and missed by 0.13 eV on average (10% of the gap), and by up to 0.67. DD-r²SCAN's missed by 0.13, HISS's by 0.18 and r²SCAN's by 0.28. Differences within a host missed by 0.14 eV, which is 90% of their mean size, though those over 0.2 eV had the right sign in 93% of pairs. The only three in oxides (Ga₂O₃ and ZnO) were all about 0.4 eV too shallow (34 to 71% of their depth). HSE06's gaps of GaN and AlN are 8% too narrow, and the other hybrids' 5 to 16% too wide. Oxides' gaps may be further off.", "relaxation_energies": "Missed. 20 were too large by 0.17 eV on average (53% of the measured mean), as an offset and not a factor, and the other hybrids' were larger still. In GaN about 0.07 eV of that comes from how the measured ones are defined. Changes within a host were good to 28%, and those over 0.1 eV had the right sign in 96% of pairs. Ten phonon energies were 37% too low, largely as they leave out the ions beyond the cell.", "light": "Missed. All 16 energies were too low, by 0.45 eV on average (17%; DD-r²SCAN's missed by 12% and HISS's by 11%) and by up to 1.3 in ZnO, though changes over 0.2 eV within a host all had the right sign. Ten widths in GaN were within 11% on average, but their order was unreliable.", "cross_sections": "Missed badly. 30 of 44 got a value. The 16 that release under three times their relaxation energy were off by a median factor of 10, and by up to 10⁵. The other 14 were off by a median factor of about 6,000, and by up to 10¹⁰ or more, nearly all too low, as were all 7 at attractive centres.", "barriers": "Missed. The cross-sections' own had a value for only 11, which missed by 0.02 eV on average, or as much as their size. Of the 16 classical barriers on the curves, 8 were under 0.1 eV, and the rest were 0.12 to 2.3 eV. So a high barrier or a small cross-section here doesn't show that the real capture is slow."}, "known_error": "A random sample, of 69 levels of 25 defects, was repeated in HSE06 in a cell about twice as large, at one k-point. In gaps over 2 eV the levels moved by 0.3% of the gap on average, the relaxation energies by 1.5% of their mean and the barriers by 5% of theirs. In narrower gaps those were 1.3%, 7% and 27%, the last mostly in a few cases. Cross-sections typically moved under twofold, but at worst by over 10⁵ (in Ge). By the later, fuller set of those repeats, about one in nine distances between the minima, and one in seven Huang–Rhys factors, moved by 10% or more. Searching 26 crossings in all coordinates changed their barriers by about 20% of their mean, and lowered 5 by over 0.1 eV. In a small cell, VASP's HSE06 repeated 172 sums of the two relaxation energies to 0.3% of their mean in the wider gaps, and to 0.5% in the narrower. In one more it ended in another electronic state, and was 55% higher. A barrier that rests on an extended curve is rough. Searching 61 defects again, with three times the random moves, found a lower state at 7 of their 183 stable charges (4%).", "definitions": "Q is the mass-weighted distance along the straight line from the higher charge's minimum (x = 0) to the lower's (x = 1). A charge's relaxation energy is its energy at the other's structure above its own minimum. Its phonon energy is from the cell's curvature along Q about that minimum, and its Huang–Rhys factor counts the phonons in its relaxation. A barrier on the curves is the least classical energy at which the two states meet, with the carrier at its band's edge. Tunnelling or a crossing off the line can make a real activation energy far lower, and a repulsive centre's field adds to it. Marcus's is (released − λ)²/4λ, for the mean relaxation energy λ, where the two are within twofold. A capture is inverted if it releases more than the final charge's relaxation energy. Light's energies are vertical ones, between the level and that band's edge. They're given where they lie in the gap and both charges keep the carrier on the defect, and don't show that it glows. A width is at half height, for a Gaussian. It takes one vibration along the line for all those in the cell, and so is narrower than they would give wherever soft and stiff ones both take part. A cross-section is for direct capture by many phonons alone, into one final structure, and is the coefficient over √(3kT/m), with the density-of-states mass. It leaves out capture through excited or hydrogen-like states, other vibrations, Auger capture and light, so a real one can be far larger. The carrier is taken to be in its band, though many oxides trap holes by themselves. A host's atom between the sites, with an empty site beside it, has sometimes just swung aside by about 1 Å, with its bonds whole. A small v is a vacancy.", "notes_with_values_in_HSE06_unless_they_name_another_method": ["Some of these results are doubtful; see the notes after them."], "band_gap_eV": {"HSE06": 8.11, "DD-r²SCAN": 10.15, "HISS": 9.45, "r²SCAN": 7.15}, "level_above_valence_band_eV": {"HSE06": 3.52, "DD-r²SCAN": 4.26, "HISS": 4.02, "r²SCAN": 2.58}, "distance_between_the_minima_u½Å": {"HSE06": 3.67, "DD-r²SCAN": 3.76, "HISS": 3.79, "r²SCAN": 3.49}, "longest_move_of_an_atom_Å": {"HSE06": 0.55, "DD-r²SCAN": 0.54, "HISS": 0.55, "r²SCAN": 0.52}, "part_of_each_relaxation_energy_from_ions_beyond_the_cell_eV": 0.39, "states": [{"charge": 1, "net_spin_μB": 1, "structure_in_HSE06": "One N lies 0.87 Å from a 6-fold site of Al, with 2 O at 1.36 to 1.39 Å. A 4-fold site of O is empty, 1.70 Å from the N.", "relaxation_energy_eV": {"HSE06": 2.65, "DD-r²SCAN": 2.79, "HISS": 2.99, "r²SCAN": 2.17}, "phonon_energy_meV": {"HSE06": 98, "DD-r²SCAN": 100, "HISS": 105, "r²SCAN": 89}, "Huang_Rhys_factor": {"HSE06": 27.0, "DD-r²SCAN": 28.0, "HISS": 28.0, "r²SCAN": 24.0}}, {"charge": 0, "net_spin_μB": 2, "structure_in_HSE06": "One N lies 0.94 Å from a 6-fold site of Al, with 1 O at 1.32 Å. A 4-fold site of O is empty, 1.43 Å from the N.", "relaxation_energy_eV": {"HSE06": 3.22, "DD-r²SCAN": 3.65, "HISS": 3.6, "r²SCAN": 3.2}, "phonon_energy_meV": {"HSE06": 52, "DD-r²SCAN": 54, "HISS": 54, "r²SCAN": 52}, "Huang_Rhys_factor": {"HSE06": 58.0, "DD-r²SCAN": 64.0, "HISS": 63.0, "r²SCAN": 58.0}}], "electron_capture": {"reaction": "N_O–v_Al(+1) + e⁻ → N_O–v_Al(0)", "centre": "attractive", "energy_released_eV": {"HSE06": 4.59, "DD-r²SCAN": 5.89, "HISS": 5.42, "r²SCAN": 4.57}, "barrier_rests_on_an_extended_curve_in": "HSE06, DD-r²SCAN, HISS and r²SCAN", "barrier_on_the_curves_eV": {"HSE06": "0.0 to 0.5, by where the extension begins", "DD-r²SCAN": "0.1 to 2.0, by where the extension begins", "HISS": "0.0 to 1.1, by where the extension begins", "r²SCAN": "0.0 to 0.6, by where the extension begins"}, "Marcus's_barrier_eV": {"HSE06": 0.23, "DD-r²SCAN": 0.55, "HISS": 0.34, "r²SCAN": 0.33}, "emitted_light_eV": {"HSE06": 1.37, "DD-r²SCAN": 2.24, "HISS": 1.82, "r²SCAN": 1.37}, "absorbed_light_that_frees_the_carrier_eV": {"HSE06": 7.24, "DD-r²SCAN": 8.68, "HISS": 8.42, "r²SCAN": 6.74}, "no_cross_section": "The curves give none."}, "hole_capture": {"reaction": "N_O–v_Al(0) + h⁺ → N_O–v_Al(+1)", "centre": "neutral", "energy_released_eV": {"HSE06": 3.52, "DD-r²SCAN": 4.26, "HISS": 4.02, "r²SCAN": 2.58}, "barrier_on_the_curves_eV": {"HSE06": "not found, as the level stops moving", "DD-r²SCAN": "not found, as the level stops moving", "HISS": "not found, as the level stops moving", "r²SCAN": 0.07}, "Marcus's_barrier_eV": {"HSE06": 0.03, "DD-r²SCAN": 0.08, "HISS": 0.04, "r²SCAN": 0.0}, "emitted_light_eV": {"HSE06": 0.88, "DD-r²SCAN": 1.47, "HISS": 1.03, "r²SCAN": 0.41}, "its_width_at_0_K_eV": {"HSE06": 0.59, "DD-r²SCAN": 0.64, "HISS": 0.63}, "absorbed_light_that_frees_the_carrier_eV": {"HSE06": 6.75, "DD-r²SCAN": 7.91, "HISS": 7.62, "r²SCAN": 5.78}, "doubts_on_the_cross_section": "In r²SCAN the curves cross close to the minimum at which the coupling was taken, where a coupling that is linear in the move vanishes, so the cross-section may be off tenfold or more, mostly by being too small.", "direct_multiphonon_cross_section_at_300_K_cm²": {"r²SCAN": 2.4e-17}, "in_HSE06": {"coupling_eV_per_u½Å": 0.022, "coupling_taken_at": "N_O–v_Al(0)", "Sommerfeld_factor_at_300_K": 1.0}}, "agreement_between_methods": {"the_level_lies": {"in the gap's lower half": "HSE06, DD-r²SCAN, HISS and r²SCAN"}, "the_electron's_capture_is": {"inverted": "HSE06, DD-r²SCAN, HISS and r²SCAN"}, "the_hole's_capture_is": {"inverted": "HSE06, DD-r²SCAN, HISS and r²SCAN"}, "range_of_λ_among_the_hybrids_as_percent_of_its_mean": 11}, "atoms_in_HSE06": {"orbital_that_takes_the_carrier": "By Löwdin's projections at x = 0.4 and one k-point, which can make like atoms differ, it has 43% on N1 (mostly p), 32% on O1 (mostly p) and 6% on O2 (mostly p), and 1% on the half of the atoms that is furthest from the defect.", "bonds_and_near_distances_that_change_most_Å_from_+1_to_0": ["O1–N1 1.363 → 2.363", "Al5–O1 2.248 → 1.832", "Al7–O1 2.235 → 1.831", "Al4–O1 1.925 → 1.759", "Al6–O2 2.073 → 2.199", "O6–Al8 1.928 → 1.805"], "columns": "atom | place at x = 0, in Å from the defect's middle | move to x = 1, in Å | moments at x = 0 and 1, in μB | Bader charges likewise", "nearest_atoms": ["N1 | 0.38 0.76 -0.01 | 0.23 -0.49 0.09 | 0.66 1.39 | 0.28 0.06", "O1 | -0.28 1.96 -0.03 | -0.41 0.29 -0.01 | 0.14 0.08 | -1.02 -1.66", "O2 | 1.76 0.89 -0.05 | 0.10 -0.23 0.06 | 0.10 0.26 | -1.06 -1.03", "Al1 | -2.23 -0.63 -0.97 | -0.01 0.03 0.00 | 0.00 0.00 | 2.57 2.57", "Al2 | 0.45 -2.04 1.50 | 0.01 0.00 -0.02 | 0.00 0.02 | 2.58 2.58", "Al3 | 0.41 -2.14 -1.41 | 0.01 0.01 0.01 | 0.00 0.02 | 2.57 2.57", "O3 | -0.36 -3.16 0.00 | 0.01 0.01 0.01 | 0.00 0.00 | -1.73 -1.73", "O4 | 1.72 -1.96 0.02 | 0.07 -0.07 -0.02 | 0.00 0.02 | -1.73 -1.73", "O5 | 1.11 -0.63 2.29 | 0.02 -0.03 0.04 | 0.01 0.04 | -1.70 -1.69", "Al4 | 0.43 3.53 -0.88 | -0.10 -0.07 0.08 | 0.01 0.01 | 2.59 2.59", "Al5 | -1.99 2.02 1.43 | 0.12 0.00 -0.09 | 0.01 0.01 | 2.59 2.59", "Al6 | 2.75 2.16 -1.36 | -0.01 -0.01 0.00 | 0.01 0.01 | 2.58 2.58", "Al7 | -2.06 2.10 -1.36 | 0.04 0.07 0.08 | 0.01 0.00 | 2.58 2.58", "O6 | -2.66 3.28 0.00 | -0.17 0.11 -0.01 | 0.00 0.00 | -1.72 -1.72", "Al8 | -4.39 3.45 -0.83 | -0.04 0.02 -0.01 | 0.00 0.00 | 2.59 2.59"]}, "curves_in_HSE06": {"columns": "x | Q in u½Å | the cell's energy in eV above its own minimum, of N_O–v_Al(+1) | of N_O–v_Al(0). Brackets mark a point that the curve leaves out, as one charge's electrons are changing their state there or before it, and a dash one that wasn't obtained.", "points": ["-0.31 | -1.12 | 2.674 | (5.718)", "-0.25 | -0.90 | 1.446 | (4.465)", "-0.18 | -0.64 | 0.608 | (3.588)", "-0.15 | -0.56 | 0.437 | (3.403)", "0.00 | 0.00 | 0.000 | (2.829)", "0.20 | 0.73 | 0.305 | (2.617)", "0.40 | 1.47 | 0.814 | 1.613", "0.60 | 2.20 | 1.308 | 0.688", "0.80 | 2.94 | 1.763 | 0.170", "1.00 | 3.67 | 2.252 | 0.000", "1.18 | 4.34 | 2.728 | 0.147", "1.37 | 5.01 | (3.314) | 0.613", "1.55 | 5.67 | – | 1.412", "1.73 | 6.35 | – | 2.611"]}, "host_crystal": {"primitive_cell_Å": ["-4.7596 0.0000 0.0000", "2.3798 -4.1219 0.0000", "-2.3798 1.3740 4.3321"], "supercell_matrix": [[-2, -3, -1], [0, 2, -1], [3, 0, -1]], "nearest_image_Å": 12.7, "means_over_directions_in_r²SCAN": {"optical_permittivity": 3.1, "static_permittivity": 10.1, "mean_longitudinal_optical_phonon_meV": 108}, "masses_of_one_band_and_valley_in_HSE06": {"electron": {"density_of_states": 0.38, "harmonic_mean": 0.38}, "hole": {"density_of_states": 2.1, "harmonic_mean": 0.9}}}, "notes_on_the_results": {"notes_with_values_in_HSE06_unless_they_name_another_method": ["The search for starts, in HSE06 or r²SCAN, met a state well under its own lowest N_O–v_Al(+1), at this charge or another, in which the host had rearranged further or another defect had formed. That state wasn't taken as a start.", "In N_O–v_Al(+1) an atom has taken another's site.", "The search for starts, in HSE06 or r²SCAN, met a state well under its own lowest N_O–v_Al(0), at this charge or another, in which the host had rearranged further or another defect had formed. That state wasn't taken as a start.", "At the other charge's structure N_O–v_Al(0) has a lower electronic state than the one whose values are given: by 0.94 eV in HSE06 (net spin 0 μB) and 0.88 eV in r²SCAN (net spin 0 μB).", "When the search's N_O–v_Al(+1), which is 1.22 eV above the lowest, was given an electron, it relaxed to a state 2.98 eV above the lowest N_O–v_Al(0).", "In HSE06, DD-r²SCAN and HISS the level stops moving along the line before it reaches the valence band. An excited state, which an extended curve may follow, or other motions could still take it there, so this doesn't show that holes are captured slowly.", "In HSE06, DD-r²SCAN, HISS and r²SCAN the carrier changes its orbital on the defect between the minima. The curves keep to one orbital, so barriers beyond that change are less sure.", "In r²SCAN the range of the electron's barrier includes an extension from a point at which two orbitals seem to mix, which tends to be too high."]}, "run_times": ["HSE06 relaxation and search for lower electronic states in our DFT code, 4 runs (189 atoms): 20 to 49 s each on one H100.", "HSE06 in our DFT code: both charges' relaxations, the points of both curves, and the searches for lower electronic states (189 atoms): 170 s on one H100.", "HSE06 relaxation of the perfect supercell, and band edges in the primitive cell, in our DFT code (190 atoms): 22 s on one H200.", "HSE06 electron–phonon couplings with the band edges in our DFT code (189 atoms): 131 s on one H100.", "DD-r²SCAN in our DFT code: both charges' relaxations, the points of both curves, and the searches for lower electronic states (189 atoms): 225 s on one H100.", "DD-r²SCAN relaxation of the perfect supercell, and band edges in the primitive cell, in our DFT code (190 atoms): 14 s on one H200.", "HISS in our DFT code: both charges' relaxations, the points of both curves, and the searches for lower electronic states (189 atoms): 231 s on one H100.", "HISS relaxation of the perfect supercell, and band edges in the primitive cell, in our DFT code (190 atoms): 28 s on one H200.", "r²SCAN in our DFT code: both charges' relaxations, the points of both curves, and the searches for lower electronic states (189 atoms): 846 s on 32 vCPUs (Intel Xeon 6975P-C).", "r²SCAN relaxation of the perfect supercell, and band edges in the primitive cell, in our DFT code (190 atoms): 12 s on 32 vCPUs (AMD EPYC)."]}